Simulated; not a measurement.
{"formula": "Ho2Ni12As7", "space_group": "P-6", "property": "Bader charges", "method": {"name": "r²SCAN, with Bader's analysis of the density", "program": "our DFT code", "known_error": "In our tests on ten compounds of lanthanides with 4f in the core, our DFT code's charge on the lanthanide was 0.03 to 0.08 e higher than VASP's, and no other element's differed by more."}, "notes": ["Sites are numbered by element in the order of the structure's list, and are given only where an element's atoms differ by 0.05 e or more.", "A Bader charge is not an oxidation state: in a salt it's usually smaller, and in an alloy it also counts how the atoms share the space.", "Our own script averages the atoms' charges, and gives any maximum of the density on a bond between two like atoms of a non-metal or metalloid to those atoms.", "Electrons between the atoms, as in an electride, count as an atom's unless the density has a maximum there.", "The remaining notes are on the crystal's structure and ground state.", "Ho is calculated as trivalent, with its 4f electrons held in the core, so their moment and levels are left out. Its PAW file is pslibrary's, regenerated with an added f projector that was set by agreement with VASP."], "structure": {"cell": {"a": 9.278, "c": 3.795}, "sites": [["Ho", "1a", 0, 0, 0], ["Ho", "1d", "1/3", "2/3", 0.5], ["Ni", "3j", 0.1037, 0.3917, 0], ["Ni", "3j", 0.3873, 0.2054, 0], ["Ni", "3k", 0.0437, 0.76, 0.5], ["Ni", "3k", 0.5516, 0.1225, 0.5], ["As", "1e", "2/3", "1/3", 0], ["As", "3j", 0.0719, 0.6226, 0], ["As", "3k", 0.2599, 0.0357, 0.5]], "relaxed_in": "r²SCAN", "starting_structure": "a calculated one from the Materials Project"}, "values": {"mean_charges_e": {"Ho": 1.64, "Ni": 0.04, "As": -0.53}, "charges_of_unlike_sites_e": {"Ni1": -0.07, "Ni2": 0.02, "Ni3": -0.06, "Ni4": 0.25, "As1": -0.28, "As2": -0.56, "As3": -0.58}, "mean_basin_volumes_Å3": {"Ho": 15.0, "Ni": 11.5, "As": 16.4}}, "ground_state": {"method": "r²SCAN", "program": "our DFT code", "energy_above_hull_meV_per_atom": 0, "magnetic_order_without_4f_moments": "none"}, "run_times": {"this_property": ["Our DFT code, r²SCAN single point with Bader charges (21 atoms, 351 k-points): 48 s on 16 vCPUs (AMD EPYC)."]}}